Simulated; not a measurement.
{"fragment": "AlH3Cl", "formula": "AlH3Cl", "face": "W(110)", "about": "Part of a network of reactions for the thermal atomic layer deposition of W on itself. The slab was cut from the crystal at rev-vdW-DF2's lattice (a = 3.172 Å), and is 6.7 Å thick, with its lowest 50% of atoms held. In rev-vdW-DF2's tests of this slab with Cl, CO and an adatom, a finer k-mesh than the energies' moved an energy of adsorption by up to 0.04 eV (2.1%), a wider cell (where the site was the same) by 0.010 eV (0.5%), and more held layers by 0.02 eV (0.8%), where the percentages are of those energies' mean size.", "method": "Plane-wave PAW DFT. rev-vdW-DF2 made the structures and vibrations, from starts that learned potentials proposed, and r²SCAN+rVV10, optB88-vdW and RPBE are single points on those structures. optB88-vdW is close kin to rev-vdW-DF2, so their agreement shows little, and RPBE has no dispersion, so it binds large fragments too weakly. A star marks what is adsorbed. Each fragment is alone in its cell on a clean face, where a film that grows is crowded and rough. Energies are electronic, with no zero-point energy unless they say so. The slab is W64, with its lowest 32 atoms held, in a cell of 1.14 nm² by 25 Å, with a dipole correction. Its k-mesh is 3×3 for structures and 3×3 for energies, which are extrapolated from a Gaussian smearing of 0.2 eV. Each energy had a search for lower electronic states. rev-vdW-DF2's also tested for a magnet, and the other methods have spin only where it found one. Free molecules and solids were relaxed in rev-vdW-DF2 too, in cells and meshes of their own, and each method has one cutoff for them and the slab. Atoms count as bonded within 1.22 times the sum of their covalent radii plus 0.1 Å, and hollows of different stacking aren't told apart. Wavenumbers are with the slab held still, so by the reduced mass the stretch of a bond to one of its atoms is too low, by up to about half where that atom is much the lighter.", "search": "The learned potential PET-MAD relaxed 40 starts, which were made by docking it at random sites. It then tried 16 changes to the lowest. Another learned potential relaxed 96 more starts. DFT relaxed 2 of the proposed structures.", "known_errors": ["Against 9 binding energies of H, O and small molecules on Ru, Rh and Ir, derived from measurements, the mean absolute error was 0.33 eV (29% of the mean size) in rev-vdW-DF2, 0.49 (43%) in r²SCAN+rVV10, 0.33 (29%) in optB88-vdW and 0.29 (25%) in RPBE. In rev-vdW-DF2, all of them were too strong. RPBE's error is mostly that of NH₃ and two alkanes, which it binds too weakly or not at all. In rev-vdW-DF2, 7 differences between them of over 0.2 eV (0.61 on average) were 25% off, and 100% had the right sign. So rev-vdW-DF2 missed our pass mark (0.2 eV and 25%, with differences under 50% off and 85% right in sign). Trends between faces are barely tested. No measured case had a halogen, a precursor or a large ligand, or was on Mo or a compound.", "In all 26 whole reactions that were checked against tabulated enthalpies (of metal halides, carbonyls and RuO₄), all four methods put the way from the gaseous precursor to the film too far uphill, by a mean 1.6 to 1.9 eV a molecule (47% to 57% of the mean size). Their spread doesn't show this error, and how it's shared among the steps is unknown.", "A random 75 early fragments were searched again, about three times as hard and from another seed. In rev-vdW-DF2 that found a state over 0.1 eV lower (3% of a mean formation energy) in 6 of them, by at most 0.8 eV. The larger ones among them had had about 50 to 65 starts on PET-MAD, where later ones have 112."], "first_starts_that_became_something_else_on_PET-MAD": {"AlH2* + Cl* + H*": 10, "AlHCl* + 2 H*": 7, "AlH* + Cl* + 2 H*": 6, "AlH2Cl* + H*": 5, "others": 9}, "formation_energy_eV": {"reaction": "Al(solid) + HCl(g) + H2(g) → AlH3Cl*", "rev-vdW-DF2": -4.06, "r²SCAN+rVV10": -4.56, "optB88-vdW": -4.15, "RPBE": -3.49, "range": "1.07 eV, 26% of their mean size (0.50 eV without RPBE)", "signs": "agree"}, "in_rev-vdW-DF2": {"bonded": "Al to 3 W; H to 1 W (×3)", "bonds_to_the_slab_Å": {"Al1–W(s)": [2.71, 2.71, 2.73], "H3–W(s)": [1.81], "H4–W(s)": [1.81], "H5–W(s)": [1.82]}, "own_bonds_Å": {"Al1–Cl2": 2.11, "Al1–H3": 1.81, "Al1–H4": 1.81, "Al1–H5": 1.84}, "bader_charge_e": -0.46, "bader_charges_e": {"Al1": 2.09, "Cl2": -0.8, "H3": -0.59, "H4": -0.59, "H5": -0.57}, "work_function_eV": {"clean": 5.02, "with_it": 5.51}, "d_band_centre_of_the_bonded_atoms_when_clean_eV": 0.0, "largest_move_of_a_slab_atom_Å": 0.08, "wavenumbers_cm-1": "44 66 175 189 216 290 330 489 543 917 1049 1062 1559 1600 1614", "poses_and_their_eV_above_it_on_the_structures_mesh": [["Al to 3 W; H to 1 W (×3)", 0.0], ["Al to 4 W; Cl to 1 W; H to 1 W (×2)", 0.39]], "structure_Å": "Al1 0.00 0.00 2.16; Cl2 0.14 -0.10 4.26; H3 1.43 1.07 1.87; H4 -0.54 -1.71 1.87; H5 -1.49 1.05 1.89; W(s) -0.48 -1.64 0.06; W(s) -1.43 1.01 0.07; W(s) 1.38 0.99 0.06"}, "run_times": ["a search for a fragment's poses with the learned potential PET-MAD (69 atoms): 126 s on 16 vCPUs (AMD EPYC).", "relaxations with a learned potential, and not DFT (69 atoms): 12 s on one shared H100.", "rev-vdW-DF2 relaxation of a slab, 3 runs (64 to 69 atoms): 78 to 161 s each on 16 vCPUs (AMD EPYC, Intel Xeon).", "rev-vdW-DF2 single point on a slab, with a search for lower electronic states, 3 runs (64 to 69 atoms): 122 to 322 s each on 16 vCPUs (AMD EPYC, Intel Xeon).", "r²SCAN+rVV10 single point on a slab, with a search for lower electronic states, 2 runs (64 to 69 atoms): 151 to 372 s each on 16 vCPUs (AMD EPYC, Intel Xeon).", "optB88-vdW single point on a slab, with a search for lower electronic states, 2 runs (64 to 69 atoms): 45 to 54 s each on 16 vCPUs (AMD EPYC).", "RPBE single point on a slab, with a search for lower electronic states, 2 runs (64 to 69 atoms): 29 to 140 s each on 16 vCPUs (AMD EPYC, Intel Xeon).", "rev-vdW-DF2 force constants of an adsorbate by finite differences in the DFT code (69 atoms): 1,438 s on 16 vCPUs (Intel Xeon)."]}